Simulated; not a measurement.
{"formula": "BaS", "space_group": "Fm-3m", "property": "infrared spectrum", "method": {"name": "r²SCAN+rVV10, from the harmonic vibrations at Γ and the Born charges, with the response to a field in r²SCAN", "program": "dft", "known_error": "In our tests of r²SCAN on 200 measured infrared and Raman lines of 41 crystals, half of the frequencies were within 1.6% and nine in ten within 7%, soft ones worst, but no intensity was compared with a measurement."}, "notes": ["By symmetry, the optical modes are T1u, seen in infrared spectra alone.", "The lines are at their harmonic, transverse frequencies. Stability away from Γ wasn't calculated. Intensities are areas, averaged over directions and for a mole of the formula as it's written. A relative one has the largest as 100. Only the main shares of the kinetic energy are given.", "The remaining notes are on the crystal's structure and ground state.", "The gap in r²SCAN+rVV10 is typically 20 to 30% too narrow, by our tests."], "structure": {"cell": {"a": 6.392}, "sites": [["Ba", "4a", 0, 0, 0], ["S", "4b", 0.5, 0.5, 0.5]], "relaxed_in": "r²SCAN+rVV10", "starting_structure": "a measured one from the Crystallography Open Database"}, "values": {"infrared_active_lines": 1, "strongest_line_cm-1": 152, "its_intensity_km_per_mol": 739, "total_intensity_km_per_mol": 739, "highest_polar_longitudinal_frequency_cm-1": 258, "lines": [{"frequency_cm-1": 152, "symmetry": "T1u", "relative_intensity": 100, "raman_active": false, "kinetic_energy": "S 81%, Ba 19%"}]}, "measured": ["The measured highest infrared-active phonon that isn't an LO mode is 150 cm⁻¹, by infrared reflection, on a single crystal (quoted by Rakesh Roshan et al., arXiv:2110.13857, 2021).", "A measured frequency includes anharmonicity, which a harmonic one leaves out, and a mode that the measurement doesn't see can lie higher.", "Measured: zone-centre LO phonon 230 cm⁻¹ (NaCl type)."], "ground_state": {"method": "r²SCAN+rVV10", "program": "dft", "energy_above_hull_meV_per_atom": 0, "magnetic_order": "none"}, "notes_on_the_results": {"notes": ["The Born charges, as means over directions and each element's atoms, are 2.56 for Ba and −2.56 for S. A flat surface's strongest phonon polariton, at which the permittivity is −1, lies at 242 cm⁻¹."]}, "run_times": {"this_property": ["r²SCAN+rVV10 finite-difference Γ-point phonons with their ground state (2 atoms, 6×6×6 k-mesh): 12 s on 4 vCPUs (Intel Xeon).", "r²SCAN DFPT permittivity and Born charges with their ground state (2 atoms, 6×6×6 k-mesh, 6×6×6 k-mesh for the field's response in a reduced basis): 13 s on 4 vCPUs (Intel Xeon).", "Together these used 1.7 vCPU-minutes."]}}